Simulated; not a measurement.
{"title": "The residual resistivity of CuAl2 (θ phase) with vacancies on sites of Cu, 2.9 for each 100 of all its sites, which is 9% of its Cu sites", "composition, at.%": {"Cu": 31.4, "Al": 68.6}, "the perfect crystal": "CuAl2 (θ phase), I4/mcm (140)", "series": ["The residual resistivity of CuAl2 (θ phase) with vacancies on sites of Cu", "The residual resistivity of CuAl2 (θ phase) with defects, about 3 for each 100 of all the crystal's sites", "The residual resistivity of aluminides with vacancies on sites of the other element, about 3 for each 100 of all the crystal's sites"], "method": "The Kubo–Greenwood formula, summed by our own script on the levels and velocities of plane-wave PAW DFT in VASP 6.6.1, in r²SCAN, PBEsol and LDA, all on structures that PBEsol relaxed at 400 eV on 2×2×2 k-points. Each method has one self-consistent run on each cell, on 8 other inequivalent k-points, at 400 eV, with a Gaussian smearing of 0.1 eV and the PBE PAW datasets Al and Cu. The runs have no spin, and no moments were tried. A periodic cell conducts perfectly by itself, so each one's conductivity, as a mean over directions, was summed with an added scattering rate η of 0.1 to 0.5 eV (a Lorentzian's half width), and fitted to 1/(ρ + aη) + cη. The result is the cells' mean ρ, and the extrapolation is our own. The atoms are at rest, so it leaves out phonons, as well as grain boundaries, surfaces, spin–orbit coupling and localisation beyond the cell.", "structures found by": "Three supercells of different shapes each had 70 Cu and 140 Al sites. In each, 6 random Cu atoms were taken out. Each cell was shaken and relaxed on the learned potential PET-MAD, and PBEsol then relaxed its atoms and its cell. The disorder is frozen in, and wasn't annealed. We didn't calculate whether the crystal would hold so much, or would hold it in this form, so a real film may instead have other defects, clusters or a second phase.", "our tests": "We compared about 680 of our results with about 3 defects for each 100 sites, in PBEsol, with the dilute limit by another method and program, which they needn't match exactly. In hosts with ample carriers, about 530 defects with no spin gave a median of 0.99 times that limit, with four fifths between 0.78 and 1.22 times, and all between 0.3 and 2.5. Another 70 weak scatterers, whose limit is under 5 µΩ·cm, gave 0.8 to 2.3 times, and 34 that were run with spin 0.2 to 1.9. In semimetals and other hosts with few carriers, 46 gave 0.1 to 3.3 times. That leaves out the cases that we call unresolved and ten whose guests lay in another place, and no larger amount was compared. The functionals share these errors, so their spread is no bound on them.", "lab check": "This method narrowly passed its lab check on crystals. r²SCAN (or PBEsol, for three with moments) was off by a factor of 1.32 on average, where our limit for passing is 1.35, against the measured residual resistivities of 21 crystals with 2 to 26% of vacancies or solutes. It gave 0.6 to 1.3 times the measured value, but 3.5 times for one nitride whose perfect crystal is unstable. It put in the right order all ten pairs that differ only in amount, and whose measured values differ by over 20%. None had interstitials or exchanged atoms, and none was of NiAl, TiN, Ru, Mo, Rh or Ir.", "doubts": ["The perfect crystal should give zero, but gives 0.77 µΩ·cm in r²SCAN, 0.72 µΩ·cm in PBEsol and 0.66 µΩ·cm in LDA, as the fit can take low transitions between a crystal's own bands for scattering. This value may be too high by about as much.", "Some of these results are doubtful; see the notes after them."], "the methods' range, as % of their mean": 9, "each element's rough share of the states at the Fermi level within the atoms' spheres, in r²SCAN, %": {"Cu": 52, "Al": 48}, "the first cell": {"vectors, Å": [[-11.926, -5.921, 4.74], [-6.017, 11.902, -4.798], [-3.03, -8.971, -12.079]], "atoms, Å": [["Al", -17.03, -2.06, -9.72], ["Al", -15.98, -6.88, -7.31], ["Al", -15.99, -5.06, -9.71], ["Al", -17.01, -4.03, -7.34], ["Al", -14.06, 1.01, -12.11], ["Al", -12.94, -4.05, -9.67], ["Al", -12.96, -2.05, -12.1], ["Al", -14.04, -0.99, -9.69], ["Al", -5.07, -8.02, -9.68], ["Al", -9.95, -0.96, -12.07], ["Al", -9.98, 0.9, -14.49], ["Al", -11.07, 2.01, -12.07], ["Al", -13.96, -5.06, -7.3], ["Al", -12.93, -9.86, -4.92], ["Al", -12.92, -7.91, -7.33], ["Al", -14.02, -6.88, -4.92], ["Al", -11.05, -2.08, -9.69], ["Al", -10.01, -6.98, -7.34], ["Al", -10.02, -5.05, -9.68], ["Al", -11.03, -4.02, -7.3], ["Al", -7.98, 0.89, -12.08], ["Al", -6.98, -3.95, -9.67], ["Al", -6.97, -1.99, -12.09], ["Al", -7.98, -0.99, -9.64], ["Al", -8.06, -5.05, -7.25], ["Al", -12.97, 2.01, -9.68], ["Al", -7.05, -8.01, -7.31], ["Al", -8.03, -6.92, -4.88], ["Al", -5.09, -1.99, -9.62], ["Al", -3.98, -6.95, -7.27], ["Al", -3.99, -5.03, -9.65], ["Al", -5.07, -3.94, -7.24], ["Al", -11.01, -7.98, -4.9], ["Al", -15.94, -0.99, -7.31], ["Al", -15.94, 0.93, -9.7], ["Al", -17.03, 2.04, -7.28], ["Al", -14.03, 0.93, -7.27], ["Al", -12.94, -3.94, -4.9], ["Al", -12.94, -2.08, -7.28], ["Al", -14.03, -0.96, -4.89], ["Al", -11.04, 3.89, -9.65], ["Al", -9.95, -0.98, -7.27], ["Al", -9.94, 0.89, -9.68], ["Al", -11.03, 2.0, -7.27], ["Al", -2.07, -5.03, -7.24], ["Al", -6.96, 1.91, -9.63], ["Al", -18.89, -2.07, -7.3], ["Al", -8.06, 4.96, -9.64], ["Al", -11.03, -2.05, -4.87], ["Al", -9.94, -6.89, -2.47], ["Al", -9.94, -5.02, -4.88], ["Al", -11.02, -3.92, -2.45], ["Al", -7.98, 0.89, -7.26], ["Al", -6.93, -3.92, -4.87], ["Al", -6.95, -1.99, -7.27], ["Al", -8.01, -0.95, -4.86], ["Al", -17.02, -2.05, -4.91], ["Al", -4.02, -0.94, -7.25], ["Al", -16.0, -5.03, -4.89], ["Al", -5.07, 1.95, -7.24], ["Al", -5.01, -2.01, -4.83], ["Al", -9.94, 4.99, -7.26], ["Al", -3.94, -5.02, -4.85], ["Al", -5.01, -3.92, -2.44], ["Al", -14.0, -5.0, -2.46], ["Al", -18.9, 2.05, -4.91], ["Al", -12.92, -7.96, -2.49], ["Al", -13.93, -6.84, -0.08], ["Al", -11.01, -7.89, -0.05], ["Al", -15.91, -0.96, -2.49], ["Al", -15.94, 0.97, -4.88], ["Al", -17.02, 2.08, -2.47], ["Al", -8.02, -5.0, -2.45], ["Al", -12.94, 2.03, -4.87], ["Al", -12.94, 3.91, -7.26], ["Al", -14.05, 5.04, -4.87], ["Al", -14.02, 0.96, -2.46], ["Al", -12.97, -3.97, -0.04], ["Al", -12.94, -2.03, -2.46], ["Al", -14.01, -1.01, -0.03], ["Al", -11.02, 3.93, -4.84], ["Al", -9.93, -0.94, -2.46], ["Al", -9.94, 0.93, -4.86], ["Al", -11.03, 2.04, -2.46], ["Al", -8.04, 6.91, -7.23], ["Al", -6.94, 2.02, -4.86], ["Al", -6.96, 3.89, -7.23], ["Al", -8.03, 5.0, -4.82], ["Al", -11.04, -2.04, -0.06], ["Al", -15.98, 5.06, -2.49], ["Al", -10.01, -4.99, -0.03], ["Al", -11.02, -3.92, 2.35], ["Al", -8.0, 0.96, -2.44], ["Al", -6.94, -3.91, -0.03], ["Al", -6.93, -2.02, -2.44], ["Al", -8.01, -0.93, -0.03], ["Al", -4.98, 3.9, -4.8], ["Al", -3.9, -0.9, -2.41], ["Al", -3.94, 0.99, -4.83], ["Al", -4.94, 2.05, -2.45], ["Al", -1.98, 1.04, -2.44], ["Al", -6.94, 7.99, -4.82], ["Al", -0.94, -1.92, -2.45], ["Al", -2.03, -0.92, -0.02], ["Al", -14.02, 6.94, -2.42], ["Al", -12.93, 2.05, -0.05], ["Al", -12.94, 3.95, -2.46], ["Al", -17.04, -3.94, -12.12], ["Al", -5.03, -2.01, -0.02], ["Al", -9.93, 5.03, -2.44], ["Al", -9.94, 6.91, -4.83], ["Al", -11.04, 8.03, -2.43], ["Al", -14.03, -5.04, -12.1], ["Al", -12.95, -9.87, -9.76], ["Al", -9.93, 0.96, -0.03], ["Al", -13.96, -6.9, -9.7], ["Al", -8.0, 6.92, -2.41], ["Al", -6.93, 2.05, -0.03], ["Al", -6.92, 3.92, -2.42], ["Al", -11.04, -3.95, -12.09], ["Al", -16.98, 3.97, -0.07], ["Al", -3.93, 4.97, -2.43], ["Al", -15.88, 0.96, -0.08], ["Al", -8.01, -0.98, -14.47], ["Al", -10.98, -7.96, -9.68], ["Al", -15.93, -0.95, -12.09], ["Al", -9.95, -10.9, -9.68], ["Al", -10.97, -9.84, -7.32], ["Al", -8.05, -5.04, -12.08], ["Al", -7.03, -9.88, -9.68], ["Al", -3.94, 0.97, -0.02], ["Al", -8.08, -6.99, -9.68], ["Al", -17.01, -7.91, -9.69], ["Al", -3.98, -6.92, -12.08], ["Al", -12.95, -1.99, 2.35], ["Al", -5.09, -3.93, -12.05], ["Al", -14.0, -10.93, -7.34], ["Al", -18.91, -4.01, -9.71], ["Al", -18.94, -2.03, -12.13], ["Al", -20.02, -0.96, -9.7], ["Cu", -6.03, -0.04, -10.85], ["Cu", -14.98, -3.01, -10.91], ["Cu", -14.98, -3.04, -8.5], ["Cu", -12.02, -0.02, -13.29], ["Cu", -12.02, -0.03, -10.88], ["Cu", -14.97, -8.92, -6.11], ["Cu", -14.97, -8.91, -3.7], ["Cu", -11.96, -5.97, -6.13], ["Cu", -9.0, -3.0, -10.88], ["Cu", -9.01, -3.02, -8.47], ["Cu", -8.99, -8.94, -6.12], ["Cu", -14.99, 2.96, -8.47], ["Cu", -6.04, -5.98, -8.47], ["Cu", -5.99, -5.99, -6.06], ["Cu", -17.98, -0.02, -8.5], ["Cu", -17.96, 0.0, -6.1], ["Cu", -14.98, -3.01, -6.1], ["Cu", -14.98, -2.99, -3.69], ["Cu", -11.99, -0.05, -8.48], ["Cu", -11.99, -0.01, -6.07], ["Cu", -9.01, 2.93, -10.86], ["Cu", -8.99, 2.93, -8.45], ["Cu", -11.98, -5.95, -3.69], ["Cu", -11.95, -5.93, -1.24], ["Cu", -8.99, -2.99, -6.06], ["Cu", -8.97, -2.98, -3.65], ["Cu", -6.0, -0.02, -6.08], ["Cu", -5.98, -5.96, -3.66], ["Cu", -11.98, 5.96, -6.05], ["Cu", -3.01, -2.99, -6.04], ["Cu", -2.97, -2.95, -3.63], ["Cu", -6.03, 5.93, -8.43], ["Cu", -6.01, 5.94, -6.02], ["Cu", -14.99, 2.98, -6.07], ["Cu", -14.99, 3.01, -3.67], ["Cu", -14.95, -2.96, -1.25], ["Cu", -11.98, -0.01, -3.67], ["Cu", -11.97, 0.01, -1.26], ["Cu", -9.0, 2.96, -6.05], ["Cu", -8.97, 2.98, -3.64], ["Cu", -11.93, -5.9, 3.51], ["Cu", -8.97, -2.97, -1.25], ["Cu", -8.99, -2.97, 1.16], ["Cu", -5.95, 0.02, -3.64], ["Cu", -5.98, 0.02, -1.24], ["Cu", -8.99, 8.94, -6.02], ["Cu", -9.0, 8.95, -3.62], ["Cu", -14.96, 3.01, -1.27], ["Cu", -17.98, -5.98, -10.91], ["Cu", -11.99, 5.97, -3.64], ["Cu", -11.96, 5.98, -1.24], ["Cu", -11.99, 0.0, 1.15], ["Cu", -14.96, -8.9, -8.52], ["Cu", -8.98, 2.99, -1.24], ["Cu", -11.99, -5.99, -10.88], ["Cu", -5.98, 5.94, -3.62], ["Cu", -8.99, -3.0, -13.29], ["Cu", -11.96, -11.88, -8.51], ["Cu", -11.97, -11.9, -6.11], ["Cu", -9.01, -8.95, -10.88], ["Cu", -2.99, 3.0, -1.23], ["Cu", -6.02, -5.99, -10.87], ["Cu", -9.03, 2.94, -15.67], ["Cu", -9.02, 2.92, -13.26]]}, "notes_on_the_results": {"doubts": ["In PBEsol and LDA the cells differ so much that the value is over 15% unsure.", "In r²SCAN, PBEsol and LDA a higher range of η moves the value by over 20%."]}, "run_times": ["relaxations with the learned potential PET-MAD, and not DFT, 4 runs (204 to 210 atoms): 37 to 43 s each on 4 vCPUs (AMD EPYC).", "PBEsol relaxation, in VASP, 4 runs (204 to 210 atoms): 405 to 2,098 s each on 32 vCPUs (AMD EPYC, Intel Xeon).", "r²SCAN single point with optical matrix elements, in VASP, 6 runs (204 to 210 atoms): 1,344 to 2,544 s each on 32 vCPUs (AMD EPYC, Intel Xeon).", "PBEsol single point with optical matrix elements, in VASP, 6 runs (204 to 210 atoms): 1,406 to 1,831 s each on 32 vCPUs (AMD EPYC, Intel Xeon).", "LDA single point with optical matrix elements, in VASP, 6 runs (204 to 210 atoms): 1,146 to 2,342 s each on 32 vCPUs (AMD EPYC, Intel Xeon)."]}